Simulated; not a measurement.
{"formula": "CaFeIr", "space_group": "Imma", "property": "magnetic moments under pressure", "method": {"name": "r²SCAN, from cells of slightly less and more volume with the shape and atoms relaxed, at 0 K", "program": "dft", "known_error": "In our tests of r²SCAN on three strongly magnetic metals, the net moment's fall with pressure was within 12% of the measured one in two of them, but three times too small in YFe₂, and in 29 crystals whose d ln m/d ln V was 1 or more, another meta-GGA found no magnetic order in half, and typically differed by a factor of two in the rest."}, "notes": ["The values leave out spin–orbit coupling.", "The remaining notes are on the crystal's structure and ground state.", "r²SCAN puts the magnetic metals Cr, Fe and Co too low in energy beside many of their compounds, so one that has been made can seem unstable, most of all where that element is among its competing phases.", "r²SCAN can give a metal moments that are too large, or that the real one lacks, and can choose the wrong order."], "caution": "The crystal's structure or ground state is in some doubt; see the notes after the results.", "structure": {"cell": {"a": 5.186, "b": 5.569, "c": 7.213}, "sites": [["Ca", "4e", 0, 0.25, 0.629], ["Fe", "4c", 0.25, 0.25, 0.25], ["Ir", "4a", 0, 0, 0]], "relaxed_in": "r²SCAN", "starting_structure": "a calculated one from the Alexandria database"}, "values": {"log_moment_slope_with_log_volume": 0.61, "hydrostatic_bulk_modulus_GPa": 118}, "ground_state": {"method": "r²SCAN", "program": "dft", "energy_above_hull_meV_per_atom": 51, "magnetic_order": "antiferromagnetic"}, "notes_on_the_results": {"notes": ["With 2% less and more volume (steps of 0.02 in ln V), and the shape and atoms relaxed, in the same magnetic order, the pressure changes by +2.47 and −2.25 GPa, which is a bulk modulus of 118 GPa. Each 1% of volume changes a by 0.45%, b by 0.30% and c by 0.25%.", "The integral of the spin density's size, which is 1.19 μB per atom, changes by −1.23% when squeezed and by +1.19% when stretched, so d ln m/d ln V is 0.61.", "The remaining notes are on the crystal's structure and ground state.", "In its magnetic order, a distortion strains the crystal by up to 0.7%, which is averaged out in the structure that is given."]}, "run_times": {"this_property": ["r²SCAN relaxation in a fixed cell, 7 runs (12 atoms, 480 k-points, spin-polarised): from 68 s (2 steps) to 2.9 min (3 steps) on 16 vCPUs (Intel Xeon), summing to 13 min."]}}